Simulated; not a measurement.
{"formula": "TiO(IO3)2", "space_group": "Cmc2_1", "property": "Raman spectrum", "method": {"name": "harmonic modes at Γ, from force constants by displacements in r²SCAN+rVV10, and Born charges and Raman tensors by perturbation theory in r²SCAN, with Placzek's formula for a powder's areas at 532 nm and 300 K, off resonance", "program": "The DFT code, with our own scripts for the modes, their symmetries and their areas", "known_error": "In our tests on 40 insulators, half of 110 measured Raman lines were met within 1.4%, and nine in ten within 7%; the line of largest area was the one that is measured strongest in 8 of 10 crystals (whose spectra we took from memory), and no efficiency was set against a measured one."}, "notes": ["Strongest means of largest area. Widths aren't calculated, and a narrow line may stand taller.", "Only a few kinds of bond are examined in naming a mode's motion, so it may also stretch others.", "Polar modes are given at their transverse frequencies, with only the Raman area that is scattered within about 15 cm⁻¹ of those. Their longitudinal and oblique waves scatter at other frequencies, and are left out of the lines, the total and the shares.", "Stability away from Γ wasn't calculated.", "The values leave out spin–orbit coupling.", "The remaining notes are on the crystal's structure and ground state.", "The gap in r²SCAN+rVV10 is typically 20 to 30% too narrow, by our tests."], "caution": "Some of these results are doubtful; see the notes after them.", "structure": {"cell": {"a": 10.173, "b": 8.062, "c": 7.186}, "sites": [["Ti", "4a", 0, 0.0054, 0], ["I", "8b", 0.2416, 0.3062, 0.2344], ["O", "4a", 0, 0.0752, 0.2328], ["O", "8b", 0.1369, 0.1678, 0.5429], ["O", "8b", 0.1378, 0.1701, 0.9266], ["O", "8b", 0.1695, 0.4918, 0.7356]], "relaxed_in": "r²SCAN+rVV10", "starting_structure": "a calculated one from the Materials Project"}, "values": {"lines_allowed_by_symmetry": 57, "strongest_line_cm-1": 784, "strongest_line_percent_of_area": 16, "strongest_line_efficiency_1e-9_per_cm_per_sr": 1900, "total_efficiency_1e-9_per_cm_per_sr": 12000, "lines": [{"frequency_cm-1": 60, "symmetry": "A1", "area_percent_of_strongest": 47, "kinetic_energy_and_motion": "I 75%, O 25%"}, {"frequency_cm-1": 68, "symmetry": "A2", "area_percent_of_strongest": "<1", "kinetic_energy_and_motion": "I 67%, O 30%"}, {"frequency_cm-1": 81, "symmetry": "A2", "area_percent_of_strongest": "<1", "kinetic_energy_and_motion": "I 61%, O 39%"}, {"frequency_cm-1": 89, "symmetry": "B2", "area_percent_of_strongest": "<1", "kinetic_energy_and_motion": "I 54%, O 27%, Ti 18%"}, {"frequency_cm-1": 95, "symmetry": "B1", "area_percent_of_strongest": 16, "kinetic_energy_and_motion": "O 83%, I 17%"}, {"frequency_cm-1": 121, "symmetry": "B1", "area_percent_of_strongest": "<1", "kinetic_energy_and_motion": "I 60%, O 27%"}, {"frequency_cm-1": 123, "symmetry": "B2", "area_percent_of_strongest": "<1", "kinetic_energy_and_motion": "O 72%, I 27%"}, {"frequency_cm-1": 126, "symmetry": "B2", "area_percent_of_strongest": 7, "kinetic_energy_and_motion": "O 55%, I 45%"}, {"frequency_cm-1": 135, "symmetry": "A1", "area_percent_of_strongest": 25, "kinetic_energy_and_motion": "I 56%, O 39%"}, {"frequency_cm-1": 137, "symmetry": "A1", "area_percent_of_strongest": 32, "kinetic_energy_and_motion": "O 46%, Ti 41%"}, {"frequency_cm-1": 146, "symmetry": "A2", "area_percent_of_strongest": "<1", "kinetic_energy_and_motion": "O 82%, I 17%"}, {"frequency_cm-1": 150, "symmetry": "A1", "area_percent_of_strongest": 38, "kinetic_energy_and_motion": "O 59%, Ti 35%"}, {"frequency_cm-1": 161, "symmetry": "A2", "area_percent_of_strongest": 10, "kinetic_energy_and_motion": "I 88%"}, {"frequency_cm-1": 177, "symmetry": "B1", "area_percent_of_strongest": 7, "kinetic_energy_and_motion": "O 61%, I 39%"}, {"frequency_cm-1": 200, "symmetry": "B1", "area_percent_of_strongest": 12, "kinetic_energy_and_motion": "O 81%, I 19%"}, {"frequency_cm-1": 208, "symmetry": "A2", "area_percent_of_strongest": "<1", "kinetic_energy_and_motion": "O 52%, Ti 48%"}, {"frequency_cm-1": 218, "symmetry": "B2", "area_percent_of_strongest": 19, "kinetic_energy_and_motion": "O 77%"}, {"frequency_cm-1": 219, "symmetry": "A1", "area_percent_of_strongest": 67, "kinetic_energy_and_motion": "O 57%, I 41%"}, {"frequency_cm-1": 236, "symmetry": "A1", "area_percent_of_strongest": 22, "kinetic_energy_and_motion": "Ti 54%, O 45%"}, {"frequency_cm-1": 237, "symmetry": "B2", "area_percent_of_strongest": 14, "kinetic_energy_and_motion": "O 77%, I 23%"}, {"frequency_cm-1": 252, "symmetry": "A2", "area_percent_of_strongest": "<1", "kinetic_energy_and_motion": "O 73%, I 27%"}, {"frequency_cm-1": 261, "symmetry": "A1", "area_percent_of_strongest": 5, "kinetic_energy_and_motion": "O 78%"}, {"frequency_cm-1": 261, "symmetry": "B1", "area_percent_of_strongest": "<1", "kinetic_energy_and_motion": "O 74%, I 26%"}, {"frequency_cm-1": 273, "symmetry": "B1", "area_percent_of_strongest": 1, "kinetic_energy_and_motion": "O 84%"}, {"frequency_cm-1": 279, "symmetry": "A2", "area_percent_of_strongest": "<1", "kinetic_energy_and_motion": "O 98%"}, {"frequency_cm-1": 291, "symmetry": "B2", "area_percent_of_strongest": "<1", "kinetic_energy_and_motion": "O 63%, Ti 19%, I 18%"}, {"frequency_cm-1": 291, "symmetry": "A2", "area_percent_of_strongest": "<1", "kinetic_energy_and_motion": "O 96%"}, {"frequency_cm-1": 306, "symmetry": "A1", "area_percent_of_strongest": 30, "kinetic_energy_and_motion": "O 87%"}, {"frequency_cm-1": 317, "symmetry": "B1", "area_percent_of_strongest": 2, "kinetic_energy_and_motion": "O 85%"}, {"frequency_cm-1": 326, "symmetry": "A2", "area_percent_of_strongest": "<1", "kinetic_energy_and_motion": "O 57%, Ti 37%"}, {"frequency_cm-1": 330, "symmetry": "B2", "area_percent_of_strongest": "<1", "kinetic_energy_and_motion": "O 86%"}, {"frequency_cm-1": 346, "symmetry": "B1", "area_percent_of_strongest": 2, "kinetic_energy_and_motion": "Ti 47%, O 40%; stretches Ti–O"}, {"frequency_cm-1": 357, "symmetry": "B2", "area_percent_of_strongest": 2, "kinetic_energy_and_motion": "O 58%, Ti 36%; stretches Ti–O"}, {"frequency_cm-1": 361, "symmetry": "A1", "area_percent_of_strongest": 9, "kinetic_energy_and_motion": "O 93%"}, {"frequency_cm-1": 371, "symmetry": "A1", "area_percent_of_strongest": 2, "kinetic_energy_and_motion": "O 78%, Ti 20%; stretches Ti–O"}, {"frequency_cm-1": 376, "symmetry": "A2", "area_percent_of_strongest": "<1", "kinetic_energy_and_motion": "O 89%"}, {"frequency_cm-1": 376, "symmetry": "B1", "area_percent_of_strongest": 3, "kinetic_energy_and_motion": "O 84%"}, {"frequency_cm-1": 383, "symmetry": "B2", "area_percent_of_strongest": 5, "kinetic_energy_and_motion": "O 76%"}, {"frequency_cm-1": 419, "symmetry": "B1", "area_percent_of_strongest": 1, "kinetic_energy_and_motion": "O 84%"}, {"frequency_cm-1": 423, "symmetry": "B2", "area_percent_of_strongest": 1, "kinetic_energy_and_motion": "O 86%"}, {"frequency_cm-1": 460, "symmetry": "B2", "area_percent_of_strongest": 3, "kinetic_energy_and_motion": "Ti 53%, O 44%; stretches Ti–O"}, {"frequency_cm-1": 467, "symmetry": "A2", "area_percent_of_strongest": "<1", "kinetic_energy_and_motion": "O 100%"}, {"frequency_cm-1": 470, "symmetry": "A1", "area_percent_of_strongest": 4, "kinetic_energy_and_motion": "O 97%"}, {"frequency_cm-1": 532, "symmetry": "A1", "area_percent_of_strongest": 54, "kinetic_energy_and_motion": "O 92%; stretches Ti–O"}, {"frequency_cm-1": 589, "symmetry": "A2", "area_percent_of_strongest": "<1", "kinetic_energy_and_motion": "O 90%; stretches I–O"}, {"frequency_cm-1": 631, "symmetry": "A1", "area_percent_of_strongest": 6, "kinetic_energy_and_motion": "O 93%; stretches I–O"}, {"frequency_cm-1": 654, "symmetry": "B1", "area_percent_of_strongest": 8, "kinetic_energy_and_motion": "O 92%; stretches I–O"}, {"frequency_cm-1": 684, "symmetry": "A2", "area_percent_of_strongest": 16, "kinetic_energy_and_motion": "O 93%; stretches I–O"}, {"frequency_cm-1": 692, "symmetry": "B1", "area_percent_of_strongest": 1, "kinetic_energy_and_motion": "O 90%; stretches I–O"}, {"frequency_cm-1": 694, "symmetry": "B2", "area_percent_of_strongest": 1, "kinetic_energy_and_motion": "O 85%; stretches I–O and Ti–O"}, {"frequency_cm-1": 746, "symmetry": "B2", "area_percent_of_strongest": "<1", "kinetic_energy_and_motion": "O 87%; stretches I–O"}, {"frequency_cm-1": 772, "symmetry": "A1", "area_percent_of_strongest": 38, "kinetic_energy_and_motion": "O 90%; stretches I–O"}, {"frequency_cm-1": 775, "symmetry": "B2", "area_percent_of_strongest": "<1", "kinetic_energy_and_motion": "O 91%; stretches I–O"}, {"frequency_cm-1": 784, "symmetry": "A1", "area_percent_of_strongest": 100, "kinetic_energy_and_motion": "O 94%; stretches I–O"}, {"frequency_cm-1": 851, "symmetry": "B1", "area_percent_of_strongest": "<1", "kinetic_energy_and_motion": "O 90%; stretches I–O"}, {"frequency_cm-1": 858, "symmetry": "A2", "area_percent_of_strongest": "<1", "kinetic_energy_and_motion": "O 90%; stretches I–O"}, {"frequency_cm-1": 880, "symmetry": "B2", "area_percent_of_strongest": "<1", "kinetic_energy_and_motion": "O 91%; stretches Ti–O"}], "optical_modes_by_where_symmetry_allows_them": {"Raman": "14A2", "Raman and infrared": "15A1 + 13B1 + 15B2"}, "mean_electronic_permittivity": 4.58}, "ground_state": {"method": "r²SCAN+rVV10", "program": "dft", "energy_above_hull_meV_per_atom": 8, "magnetic_order": "none"}, "notes_on_the_results": {"notes": ["The line at 219 cm⁻¹ is 67% as strong as the strongest, so the calculation's error could make them change places.", "In the vibration at 784 cm⁻¹, with the largest move of an atom taken as 0.1 Å, the first-order changes of length include −0.01 to +0.08 Å for Ti–O (1.77 to 2.03 Å long, and changing most at 2.00) and −0.11 to −0.07 Å for I–O (1.79 to 1.86 Å long, and changing most at 1.79).", "For the three strongest lines, the sites with at least 15% of the kinetic energy are: O4 (41%), O3 (29%) and O2 (23%) in the A1 line at 784 cm⁻¹; O4 (45%) and I (41%) in the A1 line at 219 cm⁻¹; O1 (71%) in the A1 line at 532 cm⁻¹. An element's sites are numbered in the structure's order.", "With a least direct gap of only 2.86 eV in r²SCAN+rVV10, the Raman strengths are rough, and in our test a gap of 1.2 eV gave ZnO the wrong strongest line. They grow fast as a gap narrows, so any error in the gap shows in them, and a laser of 2.33 eV that is near the real gap, or above it, gives other strengths, by resonance."]}, "run_times": {"this_property": ["r²SCAN+rVV10 finite-difference Γ-point phonons with their ground state (20 atoms, 60 k-points): 5.1 min on 16 vCPUs (Intel Xeon).", "r²SCAN DFPT permittivity and Born charges with their ground state (20 atoms, 60 k-points, further k-points of its own for the field's response): 39 s on 16 vCPUs (AMD EPYC).", "r²SCAN DFPT Raman tensors and χ⁽²⁾ with their ground state (20 atoms, 4×4×4 k-mesh, 180-point k-mesh for the density and further k-points of its own for the field's response): 2.1 min on 16 vCPUs (AMD EPYC).", "Together these used 2.1 vCPU-hours."]}}